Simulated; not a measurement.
{"formula": "MnAu8Zn6", "space_group": "R-3", "property": "relaxed structure and formation energy", "method": {"name": "r²SCAN", "program": "dft", "known_error": "On magnetic metals in our tests, it missed measured formation enthalpies by 0.08 eV per atom and volumes by 2% on average. Its competing phases and elements may have used any of our builds. Put on one zero, their energies agreed within 0.13 meV per atom in nine of ten, but about one magnetic run in fifty ended in another state."}, "notes": ["A learned potential took the relaxation's first steps, and DFT finished it. No distortion of lower symmetry was looked for, except any that an order of spins or orbitals brings, so the crystal may be unstable against one.", "The values with spin–orbit coupling rest on a further run, with no atom moved and the spins started along c. All the others leave it out.", "The hull is built from a list of measured and predicted phases of these elements, in the same method. Most of those were relaxed by a learned potential and then loosely by DFT, which in a few left the potential's cell as it was.", "In our tests the cohesive energies of 22 transition metals missed by 0.4 eV per atom on average, and a compound carries its elements' errors in proportion.", "The states at the Fermi level are averaged over about 0.1 eV.", "A label such as Au1 counts that element's sites, in the structure's order.", "The formation energy is relative to antiferromagnetic δ-Mn (lower in r²SCAN than its usual form), fcc Au and hcp Zn.", "Our list of phases has no other structure of this formula, so none was compared.", "r²SCAN can give a metal moments that are too large, or that the real one lacks, and can choose the wrong order."], "values": {"formation_energy_eV_per_atom": -0.171, "energy_above_hull_meV_per_atom": 75, "cohesive_energy_eV_per_atom": 2.8, "band_gap_eV": 0.0, "states_at_fermi_level_per_eV_per_atom": 0.28, "unenhanced_sommerfeld_coefficient_mJ_per_K2_per_mol_of_atoms": 0.67, "density_g_per_cm3": 12.75, "volume_Å3_per_atom": 17.56, "magnetic_order": "antiferromagnetic", "kind_of_order_is_decided_in_this_method": true, "net_moment_μB_per_formula_unit": 0.0, "formation_energy_with_spin_orbit_eV_per_atom": -0.179, "band_gap_with_spin_orbit_eV": 0.0, "states_at_fermi_level_with_spin_orbit_per_eV_per_atom": 0.28, "dimensions_of_bonding": 3, "is_polar": false, "nearest_neighbours_Å": {"Au–Zn": 2.57, "Mn–Zn": 2.87}, "neighbours": {"Mn": "6 Zn at 2.87 Å and 8 Au (6 at 2.92 and 2 at 3.19 Å)", "Au1": "3 Zn at 2.66 Å, 6 Au (3 at 2.81 and 3 at 2.85 Å) and 1 Mn at 3.19 Å", "Au2": "5 Zn at 2.57 to 2.86 Å, 4 Au (1 at 2.81, 1 at 2.85 and 2 at 3.06 Å) and 1 Mn at 2.92 Å", "Zn": "6 Au at 2.57 to 2.86 Å, 3 Zn (1 at 2.71 and 2 at 3.22 Å) and 1 Mn at 2.87 Å"}, "lowest_mixture_of_other_formulas": [{"formula": "AuZn", "space_group": "P2_13", "share_of_atoms": 0.8, "formation_energy_eV_per_atom": -0.232, "structure_is_by_analogy": true}, {"formula": "MnAu2", "space_group": "I4/mmm", "share_of_atoms": 0.2, "formation_energy_eV_per_atom": -0.299, "structure_is_from": "the Materials Project"}], "energy_above_that_mixture_meV_per_atom": 75}, "structure": {"cell": {"a": 7.589, "c": 15.845}, "sites": [["Mn", "3a", 0, 0, 0], ["Au", "6c", 0, 0, 0.201], ["Au", "18f", -0.002, 0.3714, 0.2264], ["Zn", "18f", 0.0201, 0.7014, 0.2801]], "relaxed_in": "r²SCAN", "before_relaxation": {"source": "a calculated one from the Alexandria database", "space_group": "R-3", "cell": {"a": 7.649, "c": 16.118}, "sites": [["Mn", "3a", 0, 0, 0], ["Au", "6c", 0, 0, 0.1974], ["Au", "18f", 0.0022, 0.3732, 0.2262], ["Zn", "18f", 0.0131, 0.7005, 0.2804]]}}, "notes_on_the_results": {"notes": ["The AuZn in the mixture lies 10 meV per atom below a measured form, which is in space group Pm-3m (COD 1510322)."]}, "run_times": {"relaxation_and_ground_state": ["The learned potential PET-OMat, first guess at the structure, which DFT may not use (15 atoms): 7 s on 4 vCPUs (AMD EPYC).", "r²SCAN single point (15 atoms, 50 k-points, spin-polarised): 29 s on 4 vCPUs (Intel Xeon).", "r²SCAN single point, 9 runs (spin-polarised): from 7 s (15 atoms, 162 k-points, light settings) to 3.7 min (30 atoms, 200 k-points) on 16 vCPUs, summing to 8.1 min.", "r²SCAN relaxation, 5 runs (spin-polarised): from 49 s (15 atoms, 162 k-points, 6 steps) to 1.8 min (30 atoms, 200 k-points, 4 steps) on 16 vCPUs, summing to 6.4 min.", "r²SCAN single point with band energies (30 atoms, 200 k-points, bands at 98 k-points, spin-polarised): 1.7 min on 16 vCPUs (Intel Xeon).", "r²SCAN single point with density of states (30 atoms, 49 k-points, 392-point k-mesh for the density of states, spin-polarised): 47 s on 16 vCPUs (Intel Xeon).", "r²SCAN+SOC single point with density of states (30 atoms, 49 k-points, 392-point k-mesh for the density of states): 4.1 min on 16 vCPUs (Intel Xeon).", "Together these used 5.7 vCPU-hours."]}}